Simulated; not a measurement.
{"formula": "LiGd2Ru", "space_group": "Fm-3m", "property": "Mössbauer parameters", "of": {"nucleus": "155Gd"}, "method": {"name": "r²SCAN", "program": "dft", "known_error": "In our tests its isomer shifts missed 17 measured ones by 0.02 mm/s on average, of a range of 0.7."}, "notes": ["The parameters are for atoms at rest. Velocities are for the γ ray of 86.5 keV.", "The isomer shift is against a source in SmPd₃, from the density at the nucleus by a straight line that is fitted to the measured shifts of 17 sites. Thirteen of those sites are in closely related silicides, and none is in an oxide.", "The remaining notes are on the crystal's structure and ground state.", "r²SCAN can give a metal moments that are too large, or that the real one lacks, and can choose the wrong order."], "values": {"sites": {"Gd": {"isomer_shift_mm_per_s": -0.02, "quadrupole_coupling_mm_per_s": 0}}}, "structure": {"cell": {"a": 7}, "sites": [["Li", "4a", 0, 0, 0], ["Gd", "8c", 0.25, 0.25, 0.25], ["Ru", "4b", 0.5, 0.5, 0.5]], "relaxed_in": "r²SCAN", "starting_structure": "a calculated one from the Materials Project"}, "ground_state": {"method": "r²SCAN", "program": "dft", "energy_above_hull_meV_per_atom": 16, "magnetic_order": "ferromagnetic"}, "notes_on_the_results": {"notes": ["No hyperfine field is given, since in our tests at Eu and Gd its contact part was 3 to 8 times the whole measured field."]}, "run_times": {"this_property": ["r²SCAN single point with electric field gradients (4 atoms, 23×23×23 k-mesh, spin-polarised): 61 s on 16 vCPUs (Intel Xeon).", "r²SCAN single point with electric field gradients (4 atoms, 17×17×17 k-mesh, spin-polarised): 52 s on 4 vCPUs (Intel Xeon).", "Together these used 20 vCPU-minutes."]}}